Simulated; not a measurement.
{"formula": "C8H24Cl4N2Pb", "space_group": "Cmc2_1", "property": "band gap under pressure", "method": {"name": "r²SCAN+rVV10, from cells of slightly less and more volume with the shape and atoms relaxed, at 0 K", "program": "dft", "known_error": "In our tests of r²SCAN on nine mostly stiff crystals without moments, the gap's dE/d ln V was on average 1.0 eV from the measured one and its dE/dP 7 meV per GPa, though a soft crystal's error per GPa can be many times that."}, "notes": ["Its molecules, chains or layers are only weakly bound to one another, so the modulus, and any slope per GPa, is rough.", "The slopes leave out spin–orbit coupling, which can change them.", "The remaining notes are on the crystal's structure and ground state.", "Without spin–orbit coupling, the gap in r²SCAN+rVV10 of a halide of Tl or Pb is typically about 10% too narrow.", "With spin–orbit coupling a gap in r²SCAN+rVV10 is usually too narrow, so it needn't be nearer the real one than the gap without."], "caution": "Some of these results are doubtful; see the notes after them.", "structure": {"cell": {"a": 27.25, "b": 7.938, "c": 7.722}, "sites": [["N", "8b", 0.0874, 0.1628, -0.0041], ["H", "8b", 0.0503, 0.1766, 0.0081], ["H", "8b", 0.0959, 0.1826, 0.8664], ["H", "8b", 0.0959, 0.0393, 0.0276], ["H", "8b", 0.1021, 0.259, 0.2428], ["H", "8b", 0.1011, 0.4108, 0.0745], ["H", "8b", 0.1789, 0.1349, 0.1116], ["H", "8b", 0.1786, 0.2958, 0.9549], ["H", "8b", 0.1867, 0.3482, 0.3462], ["H", "8b", 0.1844, 0.511, 0.1923], ["H", "8b", 0.228, 0.0553, 0.7779], ["H", "8b", 0.2378, 0.0958, 0.5557], ["H", "8b", 0.236, 0.2636, 0.7045], ["Pb", "4a", 0, 0.2629, 0.567], ["C", "8b", 0.1135, 0.2848, 0.1099], ["C", "8b", 0.1684, 0.2664, 0.0888], ["C", "8b", 0.1965, 0.3808, 0.2127], ["C", "8b", 0.2516, 0.3662, 0.1867], ["Cl", "4a", 0, 0.0475, 0.2637], ["Cl", "4a", 0, 0.4169, 0.8975], ["Cl", "8b", 0.1058, 0.2255, 0.5939]], "relaxed_in": "r²SCAN+rVV10", "starting_structure": "a measured one from the Crystallography Open Database"}, "values": {"gap_slope_with_pressure_meV_per_GPa": null, "gap_slope_with_log_volume_eV": null, "least_direct_gap_slope_with_log_volume_eV": null, "hydrostatic_bulk_modulus_GPa": 12.0}, "ground_state": {"method": "r²SCAN+rVV10", "program": "dft", "energy_above_hull_meV_per_atom": 46, "band_gap_eV": 3.57, "band_gap_with_spin_orbit_eV": 2.59, "magnetic_order": "none"}, "notes_on_the_results": {"notes": ["With 2% less and more volume (steps of 0.02 in ln V), and the shape and atoms relaxed, the pressure changes by +0.26 and −0.22 GPa, which is a bulk modulus of 12.0 GPa. Each 1% of volume changes a by 0.67%, b by 0.13% and c by 0.20%.", "The r²SCAN+rVV10 gap changes by −25 meV when squeezed and by +17 meV when stretched. Those make no single slope. The squeezed side alone gives a dE/d ln V of 1.23 eV and the stretched side 0.83, and neither counts as a result.", "The least direct gap changes by −24 meV when squeezed and by +16 meV when stretched. Those make no single slope. The squeezed side alone gives a dE/d ln V of 1.22 eV and the stretched side 0.78, and neither counts as a result.", "Its elastic constants didn't settle whether the structure is mechanically stable, and these results are for it with its symmetry kept."]}, "run_times": {"this_property": ["r²SCAN+rVV10 relaxation in a fixed cell, 6 runs (78 atoms, 48 k-points): from 27 s (1 step) to 2.6 min (7 steps) on 16 vCPUs, summing to 7.8 min.", "r²SCAN+rVV10 single point with band energies, 3 runs (78 atoms, 15 k-points): from 16 s (bands at 24 k-points) to 49 s (bands at 23 k-points) on 16 vCPUs, summing to 98 s.", "Together these used 2.5 vCPU-hours."]}}